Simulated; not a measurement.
{"formula": "Pd6Ag5Bi", "space_group": "Immm", "property": "orbital make-up of the electronic states", "method": {"name": "r²SCAN, with Löwdin's projections of the states", "program": "our DFT code", "known_error": "In our tests on 61 crystals, our DFT code and VASP agreed within 0.05 eV on a centre and 1 point on a share nine times in ten, but another choice of orbitals often changes a share by 10 to 60% of itself, and typically moves a centre by 0.1 eV, or by 0.3 for an early metal's d and 0.7 for a metal's p."}, "notes": ["Our DFT code projects the states on free atoms' orbitals, made orthogonal by Löwdin's method, and our own script averages over energy, so counts and shares are approximate.", "A shell's centre is the mean energy of the middle 80% of its filled states, over all its element's atoms, and its marks are the means around their 10% and 90% points. Its count includes its share of the bonds, so a formally empty shell has one too.", "Energies are from the Fermi level, and states are counted down to −12 eV, or −17 for Bi 6s and Bi 6p. A shell may have gaps between its marks, so its centre is a mean and needn't be a level. Weight in a distant band can pull a mark far out, and the centre too.", "Densities of states are of both spins, and are converged to about 5%, except beside narrow peaks and in dips. Those at the Fermi level are averaged over about 0.1 eV, so beside a steep edge they take in its tail.", "The rest of the states lies in shells that aren't named, such as most elements' outer s, or in no orbital, as between the atoms. Most metals' empty p shells aren't projected on, so their neighbours' counts and shares take in part of that weight.", "These states are calculated without spin–orbit coupling, which would split Bi 6p."], "values": {"filled_shells": {"Pd 4d": {"electrons_per_atom": 9.5, "centre_eV": -2.33, "lower_mark_eV": -4.6, "upper_mark_eV": -1.1}, "Ag 4d": {"electrons_per_atom": 9.8, "centre_eV": -4.33, "lower_mark_eV": -5.4, "upper_mark_eV": -2.2}, "Bi 6s": {"electrons_per_atom": 1.7, "centre_eV": -11.56, "lower_mark_eV": -12.4, "upper_mark_eV": -3.4}, "Bi 6p": {"electrons_per_atom": 3.1, "centre_eV": -4.43, "lower_mark_eV": -6.1, "upper_mark_eV": -1.0}}, "states_at_the_fermi_level_per_eV_per_atom": 0.28, "mean_states_per_eV_per_atom_in_ranges_from_the_fermi_level": {"−1.5 to 0 eV": 1.06, "−0.3 to 0 eV": 0.29, "0 to 0.3 eV": 0.25, "0 to 1.5 eV": 0.29}, "shares_at_the_fermi_level_percent": {"Pd 4d": 40, "Bi 6p": 14, "Ag 4d": 8, "Bi 6s": 2, "the rest": 36}, "states_at_the_fermi_level_per_eV_per_atom_of_its_element": {"Pd 4d": 0.22, "Ag 4d": 0.057, "Bi 6s": 0.08, "Bi 6p": 0.47}}, "structure": {"cell": {"a": 4.253, "b": 7.427, "c": 12.654}, "sites": [["Pd", "4g", 0, 0.2576, 0], ["Pd", "8l", 0, 0.2438, 0.3351], ["Ag", "2b", 0, 0.5, 0.5], ["Ag", "4i", 0, 0, 0.1627], ["Ag", "4j", 0.5, 0, 0.3191], ["Bi", "2c", 0.5, 0.5, 0]], "relaxed_in": "r²SCAN", "starting_structure": "a calculated one from the Alexandria database"}, "ground_state": {"method": "r²SCAN", "program": "our DFT code", "energy_above_hull_meV_per_atom": 7, "magnetic_order": "none"}, "notes_on_the_results": {"notes": ["Within 1.5 eV of the Fermi level the density of states, per eV and atom and averaged over about 0.1 eV, is highest (2.31) at −1.35 eV. Within 1.5 eV of the Fermi level it is lowest (0.24) at +0.25 eV."]}, "run_times": {"this_property": ["Our DFT code, r²SCAN single point with density of states (12 atoms, 9×9×9 k-mesh, 16×16×16 k-mesh for the density of states): 87 s on 16 vCPUs (AMD EPYC)."]}}